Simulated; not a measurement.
{"formula": "ZnRh2O4", "space_group": "Fd-3m", "property": "lattice thermal conductivity", "of": {"temperature_K": 600}, "method": {"name": "the phonons' Boltzmann equation with three-phonon, four-phonon and isotope scattering, and wave-like tunnelling between branches, on forces from r²SCAN", "program": "The DFT code, phono3py 4.13 and FourPhonon 1.3, with our own scripts for the force constants", "known_error": "In our test of r²SCAN near 300 K on 44 crystals that are bonded in three dimensions, it lay typically 13% above single crystals' measured values and 50% above polycrystals', and one in ten was off by a factor of 2."}, "notes": ["The crystal is taken as perfectly ordered, and any mixing of its elements on one kind of site, as in a solid solution, would usually lower the conductivity, and greatly if their masses differ widely.", "The conductivity is a mean over directions, for the perfect lattice as it is at 0 K, whether or not that survives to this temperature.", "The force constants were fitted to the forces in 44 randomly displaced supercells, with Born charges found by perturbation theory with r²SCAN.", "The strongest bonds set the cubic forces' share, which says little of a loosely held atom.", "The carriers' medians are weighted by the heat that each mode carries, and that of the free path needn't be the product of the other two. These medians follow whichever modes still carry the heat, so more scattering can raise them.", "Branches are counted from the lowest at each wavevector.", "The phonons' mesh has 729 wavevectors, and a listed mode's share of the heat is that of all its equivalent wavevectors together. The modes nearest Γ also stand for the longer waves that the mesh misses, so their shares, and those of the lowest frequencies, depend on the mesh.", "Tunnelling between branches is in the conductivity, and is left out of the shares of the heat and of the medians.", "The grains' walls are taken to scatter every phonon.", "Wavevectors q are in the reciprocal axes of the conventional cell.", "The remaining notes are on the crystal's structure and ground state.", "The gap of an oxide of Zn, Cd, In or tetravalent Sn in r²SCAN is often half the real one."], "values": {"conductivity_W_per_m_K": 22, "isotopically_pure_conductivity_W_per_m_K": 22, "conductivity_in_100_nm_grains_W_per_m_K": 12, "frequency_below_which_heat_is_carried_in_100_nm_grains_cm-1": {"50%": 105, "90%": 247}, "percent_of_heat_by_the_lowest_three_branches_in_100_nm_grains": 66, "lattice_thermal_diffusivity_mm2_per_s": 6.3, "isochoric_heat_capacity_MJ_per_m3_K": 3.46, "heat_carriers": {"median_free_path_nm": 69, "median_speed_km_per_s": 3.2, "median_lifetime_ps": 17, "percent_of_heat_capacity_that_carries_half_the_heat": 1.3}, "frequency_below_which_heat_is_carried_cm-1": {"50%": 80, "90%": 216}, "percent_of_heat_by_frequency_cm-1": {"0 to 50": 31, "50 to 100": 33, "100 to 150": 17, "150 to 200": 6, "200 to 250": 7, "250 to 300": 3, "over 300": 3}, "percent_of_heat_by_branch": {"1": 30, "2": 31, "3": 18, "4": 2, "5": 1, "6": 0, "7 to 42": 17}, "modes_that_carry_the_most_heat": [{"branch": 1, "at": "q = (1/9, 1/9, 1/9)", "equivalent_wavevectors": 8, "frequency_cm-1": 22, "speed_km_per_s": 3.0, "lifetime_ps": 200, "percent_of_heat": 4.3}, {"branch": 2, "at": "q = (1/9, 1/9, 1/9)", "equivalent_wavevectors": 8, "frequency_cm-1": 22, "speed_km_per_s": 3.0, "lifetime_ps": 200, "percent_of_heat": 4.3}, {"branch": 3, "at": "q = (1/9, 1/9, 1/9)", "equivalent_wavevectors": 8, "frequency_cm-1": 48, "speed_km_per_s": 6.3, "lifetime_ps": 43, "percent_of_heat": 4.2}, {"branch": 2, "at": "q = (1/3, 1/9, 1/9)", "equivalent_wavevectors": 24, "frequency_cm-1": 45, "speed_km_per_s": 3.1, "lifetime_ps": 62, "percent_of_heat": 3.3}, {"branch": 1, "at": "q = (1/3, 1/9, 1/9)", "equivalent_wavevectors": 24, "frequency_cm-1": 45, "speed_km_per_s": 3.3, "lifetime_ps": 54, "percent_of_heat": 3.1}, {"branch": 2, "at": "q = (2/9, 0, 0)", "equivalent_wavevectors": 6, "frequency_cm-1": 27, "speed_km_per_s": 3.2, "lifetime_ps": 170, "percent_of_heat": 3.1}, {"branch": 1, "at": "q = (2/9, 0, 0)", "equivalent_wavevectors": 6, "frequency_cm-1": 27, "speed_km_per_s": 3.2, "lifetime_ps": 170, "percent_of_heat": 3.1}, {"branch": 3, "at": "q = (1/3, 1/9, 1/9)", "equivalent_wavevectors": 24, "frequency_cm-1": 89, "speed_km_per_s": 5.9, "lifetime_ps": 14, "percent_of_heat": 2.6}], "heat_capacity_weighted_anharmonic_linewidth_percent_of_frequency": 0.89, "cubic_forces_at_classical_thermal_displacements_percent_of_harmonic": 20, "four_phonon_percent_of_heat_carrying_phonons_scattering": 12, "tunnelling_percent_of_conductivity": 2}, "structure": {"origin_choice": 2, "cell": {"a": 8.521}, "sites": [["Zn", "8a", 0.125, 0.125, 0.125], ["Rh", "16d", 0.5, 0.5, 0.5], ["O", "32e", 0.2599, 0.2599, 0.2599]], "relaxed_in": "r²SCAN", "starting_structure": "a measured one from the Crystallography Open Database"}, "ground_state": {"method": "r²SCAN", "program": "dft", "energy_above_hull_meV_per_atom": 0, "magnetic_order": "none"}, "notes_on_the_results": {"notes": ["The conductivity would be 17% higher without four-phonon scattering, and unchanged in the relaxation-time approximation.", "Our own correction for the longest sound waves, which phono3py's mesh samples poorly, gives 11% of the conductivity.", "Tunnelling isn't calculated again for the mean values without four-phonon scattering, with one isotope of each element and in grains, but is held at 0.52 W/(m K).", "By the fitted force constants, the lowest optical mode at Γ is 170 cm⁻¹, with 96% of its kinetic energy on Zn; and the lowest mode of the waves that double the cell, at L, is 92 cm⁻¹, moving the atoms mostly across the wavevector, with 64% of its kinetic energy on Rh, 19% on O and 17% on Zn.", "A separate calculation of its harmonic spectrum, by frozen waves, found no imaginary mode at its own wavevectors."]}, "run_times": {"this_property": ["Drawing of randomly displaced supercells: 2 s on 4 vCPUs (Intel Xeon).", "r²SCAN single point, 40 runs: from 9 s (56 atoms, 9 k-points) to 38 s (70 atoms, 3×3×3 k-mesh) on 16 vCPUs (AMD EPYC), summing to 10 min.", "r²SCAN single point, 8 runs (42 atoms, 12 k-points): 20 to 22 s each on 4 vCPUs (AMD EPYC), summing to 2.8 min.", "r²SCAN DFPT permittivity and Born charges with their ground state (14 atoms, 5×5×5 k-mesh, further k-points of its own for the field's response): 18 s on 16 vCPUs (AMD EPYC).", "phono3py and FourPhonon, phonon Boltzmann transport with three-phonon scattering and randomly sampled four-phonon processes, after a fit of force constants to given forces (14 atoms, 729 three-phonon q-points): 89 s on 16 vCPUs (Intel Xeon).", "Together these used 3.4 vCPU-hours."]}}